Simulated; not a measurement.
{"formula": "TlZnP3O9", "space_group": "Pbcm", "property": "spin–orbit splittings at the band edges", "method": {"name": "r²SCAN with spin–orbit coupling", "program": "dft", "known_error": "In our tests on 11 semiconductors with no atom heavier than tellurium, r²SCAN's split-off energies were typically 5% under the measured ones (in Carrier and Wei, arXiv:cond-mat/0403409), while its gaps are usually too narrow, and its spin splittings have had only one test against measurement (Sakano et al., arXiv:1205.3005)."}, "notes": ["The bands, and so the gap, were made self-consistent with spin–orbit coupling, with no atom moved.", "The crystal has an inversion, which with time reversal keeps every level twofold, so no band's spins are split.", "Coordinates of k are in the reciprocal axes of the conventional cell.", "The remaining notes are on the crystal's structure and ground state.", "The gap in r²SCAN is typically 20 to 30% too narrow, by our tests.", "With spin–orbit coupling a gap in r²SCAN is usually too narrow, so it needn't be nearer the real one than the gap without."], "caution": "The crystal's structure or ground state is in some doubt; see the notes after the results.", "values": {"r²SCAN_gap_without_the_coupling_eV": 4.85, "r²SCAN_gap_with_the_coupling_eV": 4.63, "valence_top_at": "near k = (0.33, 0, 0)", "conduction_bottom_at": "zone-boundary point k = (0.5, 0, 0)", "valence_spin_splitting_meV": 0, "valence_spin_splitting_coefficient_α_eV_Å": 0, "conduction_spin_splitting_meV": 0, "conduction_spin_splitting_coefficient_α_eV_Å": 0}, "structure": {"cell": {"a": 5.116, "b": 11.915, "c": 13.086}, "sites": [["Tl", "4d", 0.0399, 0.1234, 0.25], ["Zn", "4a", 0, 0, 0], ["P", "4c", 0.7476, 0.25, 0], ["P", "8e", 0.489, 0.0841, 0.6352], ["O", "4d", 0.4343, 0.8825, 0.25], ["O", "8e", 0.1037, 0.6562, 0.0475], ["O", "8e", 0.203, 0.0618, 0.629], ["O", "8e", 0.3258, 0.4958, 0.5986], ["O", "8e", 0.4526, 0.703, 0.5832]], "relaxed_in": "r²SCAN", "starting_structure": "a measured one from the Crystallography Open Database"}, "ground_state": {"method": "r²SCAN", "program": "dft", "energy_above_hull_meV_per_atom": 0, "magnetic_order": "none"}, "notes_on_the_results": {"notes": ["Without the coupling, neither edge is a threefold level that lies clear of the other bands, so no split-off energy is given.", "The remaining notes are on the crystal's structure and ground state.", "The ground state's band edges weren't searched for again with spin–orbit coupling, so its gap with that may be too wide."]}, "run_times": {"this_property": ["r²SCAN+SOC single point with band energies (56 atoms, 12 k-points, with a search for the band edges over many further k-points): 77 s on 16 vCPUs (AMD EPYC)."]}}